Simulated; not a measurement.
{"formula": "Na2Se", "space_group": "Fm-3m", "property": "relaxed structure and ground state", "method": {"name": "r²SCAN+D4", "program": "dft", "in_general": "The crystal is relaxed with density functional theory in a plane-wave PAW code, using r²SCAN+D4, with spin. That is r²SCAN, a meta-GGA functional, with the D4 correction for dispersion forces. DFT starts from a learned potential's guess (PET-MAD or PET-OMat) where that lies near the starting structure, and from the starting structure too where the guess goes far. A few collinear magnetic orders are tried wherever a moment survives, and the relaxation keeps the starting symmetry unless such an order lowers it. All this is at 0 K, for perfectly ordered crystals, without zero-point energy, spin–orbit coupling or a Hubbard U. D4 adds an attraction between pairs of atoms, whose strength goes by their elements, their numbers of neighbours and their estimated charges, and a term for triples. For many elements the pairs' strength can change abruptly with the number of neighbours, which put steps of up to 40 meV per atom in the energies of their measured crystals as we scaled the cells. Such steps turned up with Be, Na, Mg, K, Ca, Cr, Mn, Fe, Co, Ni, Rb, Sr, Tc, Ru, Pd, In, Sn, Cs, Ba, Eu, Re, Os, Tl and Pb, though seldom with some of them. Smaller ones, of up to about 7 meV per atom, also turned up with some of the other elements, most often Mo and W."}, "notes": ["The dispersion term of r²SCAN+D4 can change abruptly with an atom's number of neighbours. As we scaled measured crystals' cells, this put steps of up to 18 meV per atom in the energies of some with Na. We didn't check this crystal or its elements' references for such a step. One could make its cell and energy wrong."], "structure": {"cell": {"a": 6.765}, "sites": [["Na", "8c", 0.25, 0.25, 0.25], ["Se", "4a", 0, 0, 0]], "relaxed_in": "r²SCAN+D4", "starting_structure": "a measured one from the Crystallography Open Database", "before_relaxation": {"space_group": "Fm-3m", "cell": {"a": 6.809}, "sites": [["Na", "8c", 0.25, 0.25, 0.25], ["Se", "4a", 0, 0, 0]]}}, "values": {"volume_Å3_per_atom": 25.8, "density_g_per_cm3": 2.68, "formation_energy_eV_per_atom": -1.255, "band_gap_eV": 2.69, "least_direct_gap_eV": 2.69, "magnetic_order": "none"}, "measured": ["Measured at an unlisted temperature: a = 6.809 Å (Zintl et al., Zeitschrift für Elektrochemie und angewandte physikalische Chemie 40, 588, 1934; COD 1011378). Cells that old were often given in kX units, and so may be 0.2% too short. The relaxed volume is 1.9% smaller."], "notes_on_the_results": {"notes": ["Relaxed Na₂Se: space group Fm-3m, 3 atoms in the primitive cell, 25.80 Å³ per atom, 2.68 g/cm³", "Neighbours: Na has 4 Se at 2.93 Å [NaSe₄ tetrahedron]. Se has 8 Na at 2.93 Å [SeNa₈ cube]. The shortest Na–Na distance is 3.38 Å.", "Formation energy: −1.255 eV per atom, from bcc Na (space group Im-3m) and trigonal Se (space group P3_121).", "Magnetism: no moments survive from a start with parallel spins.", "Band gap (r²SCAN+D4): 2.69 eV, direct, at Γ."]}, "run_times": {"this_calculation": ["r²SCAN+D4 single point, 2 runs (3 atoms): 3 s (8×8×8 k-mesh) and 4 s (5×5×5 k-mesh, spin-polarised) on 4 vCPUs (Intel Xeon).", "r²SCAN+D4 relaxation (3 atoms, 5×5×5 k-mesh, 4 steps): 5 s on 4 vCPUs (Intel Xeon).", "r²SCAN+D4 single point with band energies, 2 runs (3 atoms, 5×5×5 k-mesh): 2 s (bands at 9 k-points) and 3 s (bands at 47 k-points) on 4 vCPUs (Intel Xeon).", "Together these used 68 vCPU-seconds."]}}